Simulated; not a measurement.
{"formula": "Co2Pd5Pt4", "space_group": "P2/m", "property": "magnetic ground state among collinear orders", "method": {"name": "r²SCAN", "program": "dft", "known_error": "On metals of V to Ni other than oxides and halides in our tests, it told rightly whether a magnet has a net moment or is an antiferromagnet in 82 of 96, made strong magnets' net moments 14% too large on average, and gave moments to 13 of 22 that have no magnetic order. Its competing phases and elements may have used any of our builds. Put on one zero, their energies agreed within 0.13 meV per atom in nine of ten, but about one magnetic run in fifty ended in another state."}, "notes": ["The moments are spins alone, and a site's is that within a sphere whose radius is about 0.4 of its atom's shortest bond.", "A label such as Pd1 counts that element's sites, in the structure's order.", "The values with spin–orbit coupling rest on a further run, with no atom moved and the spins started along c. All the others leave it out.", "Moments that are too large can reverse the polarisation's sign, as they do in iron.", "r²SCAN puts the magnetic metals Cr, Fe and Co too low in energy beside many of their compounds, so one that has been made can seem unstable, most of all where that element is among its competing phases.", "In our tests r²SCAN made most magnetic metals' net moments too large, a few by over half. A weak moment can be several times too large, and even a large one may not be real."], "caution": "Some of these results are doubtful; see the notes after them.", "structure": {"cell": {"a": 6.873, "b": 2.712, "c": 8.708, "beta": 94.68}, "sites": [["Co", "2m", 0.4329, 0, 0.3691], ["Pd", "1a", 0, 0, 0], ["Pd", "2m", 0.0565, 0, 0.3124], ["Pd", "2m", 0.3271, 0, 0.8451], ["Pt", "2n", 0.2469, 0.5, 0.5658], ["Pt", "2n", 0.3179, 0.5, 0.1248]], "relaxed_in": "r²SCAN", "starting_structure": "a calculated one from the Alexandria database"}, "values": {"magnetic_order": "ferromagnetic", "kind_of_order_is_decided_in_this_method": true, "net_moment_μB_per_formula_unit": 7.61, "magnetisation_T": 0.55, "site_moments_μB": {"Co": 2.32, "Pd1": 0.3, "Pd2": 0.31, "Pd3": 0.29, "Pt1": 0.48, "Pt2": 0.4}, "spin_polarisation_at_fermi_level_percent": -51, "with_spin_orbit": {"sizes_of_spin_moments_μB": {"Co": 2.29, "Pd": 0.26, "Pt": 0.4}, "net_spin_moment_μB_per_formula_unit": 7.2}, "without_it_on_the_same_k_points": {"sizes_of_spin_moments_μB": {"Co": 2.31, "Pd": 0.29, "Pt": 0.43}, "net_spin_moment_μB_per_formula_unit": 7.52}, "list_of_orders": [{"order": "parallel spins", "energy_meV_per_magnetic_atom": 0}, {"order": "spins opposed in none of the Co–Co pairs at 2.39 Å, none at 2.71 Å, none at 6.54 Å and all at 6.57 Å", "energy_meV_per_magnetic_atom": 23}, {"order": "spins opposed in none of the Co–Co pairs at 2.39 Å, none at 2.71 Å, all at 6.54 Å and none at 6.57 Å", "energy_meV_per_magnetic_atom": 32}, {"order": "spins opposed in none of the Co–Co pairs at 2.39 Å, none at 2.71 Å, all at 6.54 Å and all at 6.57 Å", "energy_meV_per_magnetic_atom": 48}, {"order": "spins opposed in all of the Co–Co pairs at 2.39 Å, none at 2.71 Å, all at 6.54 Å and none at 6.57 Å", "energy_meV_per_magnetic_atom": 190}]}, "ground_state": {"method": "r²SCAN", "program": "dft", "energy_above_hull_meV_per_atom": 69}, "notes_on_the_results": {"notes": ["By their coarse meshes of k-points, the list's energies can be several meV off.", "The polarisation is averaged over about 0.1 eV, and is negative since it favours the minority spin.", "This is the lowest state found from 19 collinear starts. The list's distances and energies, per Co, are from rougher runs with fewer k-points, on the structure relaxed from parallel spins. With the two compared states relaxed and with the full k-points, the best other state lies 18.5 meV per Co higher. The list leaves out further states, from +102 up."]}}